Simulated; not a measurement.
{"fragment": "AlH3", "formula": "AlH3", "face": "Co(0001)", "about": "Part of a network of reactions for the thermal atomic layer deposition of Co on itself. The slab was cut from the crystal at rev-vdW-DF2's lattice (a = 2.478, c = 4.003 Å), and is 6.0 Å thick, with its lowest 50% of atoms held. It's a magnet in rev-vdW-DF2, with up to 1.7 μB on an atom, and the learned potentials that proposed its structures take no spin. In rev-vdW-DF2's tests of this slab with Cl, CO and an adatom, a finer k-mesh than the energies' moved an energy of adsorption by up to 0.02 eV (1.2%), a wider cell (where the site was the same) by 0.01 eV (0.7%), and more held layers by 0.02 eV (0.9%), where the percentages are of those energies' mean size. r²SCAN+rVV10 makes the clean slab a stronger magnet than rev-vdW-DF2 does (1.80 μB an atom against 1.67), and can stand apart on it: counted from CH₄ and H₂, it puts a C atom 0.67 eV higher, against at most 0.13 on the pure metals without spin.", "method": "Plane-wave PAW DFT. rev-vdW-DF2 made the structures and vibrations, from starts that learned potentials proposed, and r²SCAN+rVV10, optB88-vdW and RPBE are single points on those structures. optB88-vdW is close kin to rev-vdW-DF2, so their agreement shows little, and RPBE has no dispersion, so it binds large fragments too weakly. A star marks what is adsorbed. Each fragment is alone in its cell on a clean face, where a film that grows is crowded and rough. Energies are electronic, with no zero-point energy unless they say so. The slab is Co64, with its lowest 32 atoms held, in a cell of 0.85 nm² by 22.5 Å, with a dipole correction. Its k-mesh is 2×2 shifted for structures and 3×3 shifted for energies, which are extrapolated from a Gaussian smearing of 0.2 eV. Each energy had a search for lower electronic states. rev-vdW-DF2's also tested for a magnet, and the other methods have spin only where it found one. Free molecules and solids were relaxed in rev-vdW-DF2 too, in cells and meshes of their own, and each method has one cutoff for them and the slab. Atoms count as bonded within 1.22 times the sum of their covalent radii plus 0.1 Å, and hollows of different stacking aren't told apart. Wavenumbers are with the slab held still, so by the reduced mass the stretch of a bond to one of its atoms is too low, by up to about half where that atom is much the lighter.", "search": "The learned potential PET-MAD relaxed 32 starts, which were made by docking it at random sites. Another learned potential relaxed 96 more starts. DFT relaxed 4 of the proposed structures.", "known_errors": ["Against 9 binding energies of H, O and small molecules on Ru, Rh and Ir, derived from measurements, the mean absolute error was 0.33 eV (29% of the mean size) in rev-vdW-DF2, 0.49 (43%) in r²SCAN+rVV10, 0.33 (29%) in optB88-vdW and 0.29 (25%) in RPBE. In rev-vdW-DF2, all of them were too strong. RPBE's error is mostly that of NH₃ and two alkanes, which it binds too weakly or not at all. In rev-vdW-DF2, 7 differences between them of over 0.2 eV (0.61 on average) were 25% off, and 100% had the right sign. So rev-vdW-DF2 missed our pass mark (0.2 eV and 25%, with differences under 50% off and 85% right in sign). Trends between faces are barely tested. No measured case had a halogen, a precursor or a large ligand, or was on Mo or a compound.", "In all 26 whole reactions that were checked against tabulated enthalpies (of metal halides, carbonyls and RuO₄), all four methods put the way from the gaseous precursor to the film too far uphill, by a mean 1.6 to 1.9 eV a molecule (47% to 57% of the mean size). Their spread doesn't show this error, and how it's shared among the steps is unknown.", "A random 75 early fragments were searched again, about three times as hard and from another seed. In rev-vdW-DF2 that found a state over 0.1 eV lower (3% of a mean formation energy) in 6 of them, by at most 0.8 eV. The larger ones among them had had about 50 to 65 starts on PET-MAD, where later ones have 112."], "first_starts_that_became_something_else_on_PET-MAD": {"Al* + 3 H*": 24, "AlH* + 2 H*": 8}, "adsorption_energy_eV": {"reaction": "AlH3(g) → AlH3*", "rev-vdW-DF2": -2.44, "r²SCAN+rVV10": -2.56, "optB88-vdW": -2.25, "RPBE": -1.61, "range": "0.95 eV, 43% of their mean size (0.31 eV without RPBE)", "signs": "agree"}, "formation_energy_eV": {"reaction": "Al(solid) + 1.5 H2(g) → AlH3*", "rev-vdW-DF2": -1.06, "r²SCAN+rVV10": -1.01, "optB88-vdW": -1.04, "RPBE": -0.32, "range": "0.74 eV, 86% of their mean size (0.05 eV without RPBE)", "signs": "agree"}, "desorption": {"about": "Whole, by detailed balance with an ideal gas, assuming that every collision sticks with no barrier, on 15 sites a nm². It may react sooner. The adsorbate's atoms vibrate harmonically on a rigid slab, with imaginary modes and those under 50 cm⁻¹ raised to that, which understates the entropy of what is loosely bound.", "°C": [200, 300, 400], "rev-vdW-DF2_zero_point_change_on_adsorbing_eV": 0.03, "free_energy_of_adsorption_at_10_Pa_eV": {"rev-vdW-DF2": [-1.26, -1.01, -0.77], "r²SCAN+rVV10": [-1.38, -1.13, -0.89], "optB88-vdW": [-1.07, -0.82, -0.58], "RPBE": [-0.43, -0.19, 0.05]}, "log10_rate_constant_per_s": {"rev-vdW-DF2": [-9.2, -4.8, -1.7], "r²SCAN+rVV10": [-10.5, -5.8, -2.6], "optB88-vdW": [-7.2, -3.1, -0.3], "RPBE": [-0.4, 2.5, 4.5], "range": [10.1, 8.3, 7.1], "range_without_RPBE": [3.3, 2.7, 2.3]}}, "in_rev-vdW-DF2": {"bonded": "Al to 3 Co; H to 1 Co (×3)", "bonds_to_the_slab_Å": {"Al1–Co(s)": [2.33, 2.33, 2.34], "H2–Co(s)": [1.65], "H3–Co(s)": [1.64], "H4–Co(s)": [1.65]}, "own_bonds_Å": {"Al1–H2": 1.77, "Al1–H3": 1.77, "Al1–H4": 1.77}, "bader_charge_e": 0.3, "bader_charges_e": {"Al1": 1.87, "H2": -0.52, "H3": -0.52, "H4": -0.52}, "work_function_eV": {"clean": 5.21, "with_it": 4.53}, "d_band_centre_of_the_bonded_atoms_when_clean_eV": -1.39, "moment_of_the_cell_μB": {"clean": 106.89, "with_it": 105.66}, "largest_move_of_a_slab_atom_Å": 0.12, "wavenumbers_cm-1": "195 196 281 349 349 359 767 917 919 1334 1354 1357", "poses_and_their_eV_above_it_on_the_structures_mesh": [["Al to 3 Co; H to 1 Co (×3)", 0.0], ["Al to 3 Co; H to 1 Co (×3)", 0.03]], "structure_Å": "Al1 0.00 0.00 1.81; H2 1.53 -0.88 1.68; H3 0.00 1.76 1.68; H4 -1.53 -0.89 1.68; Co(s) -1.33 -0.77 0.05; Co(s) 1.33 -0.77 0.05; Co(s) 0.00 1.54 0.05"}, "doubts": ["Some of these results are doubtful; see the notes after them."], "notes_on_the_results": {"doubts": ["In DFT 2 of its 4 starts didn't stay whole, and the lowest of those became AlH* + 2 H*, so this minimum may be a high and short-lived one, whose energy is no guide to how strongly the face binds it."]}, "run_times": ["a search for a fragment's poses with the learned potential PET-MAD (68 atoms): 102 s on 16 vCPUs (Intel Xeon).", "relaxations with a learned potential, and not DFT (68 atoms): 13 s on one shared H100.", "rev-vdW-DF2 relaxation of a slab, 5 runs (64 to 68 atoms): 82 to 638 s each on 16 vCPUs (Intel Xeon).", "rev-vdW-DF2 single point on a slab, with a search for lower electronic states, 3 runs (64 to 68 atoms): 138 to 294 s each on 16 vCPUs (AMD EPYC, Intel Xeon).", "r²SCAN+rVV10 single point on a slab, with a search for lower electronic states, 2 runs (64 to 68 atoms): 241 to 621 s each on 16 vCPUs (AMD EPYC, Intel Xeon).", "optB88-vdW single point on a slab, with a search for lower electronic states, 2 runs (64 to 68 atoms): 223 to 277 s each on 16 vCPUs (AMD EPYC, Intel Xeon).", "RPBE single point on a slab, with a search for lower electronic states, 2 runs (64 to 68 atoms): 124 to 140 s each on 16 vCPUs (AMD EPYC).", "rev-vdW-DF2 force constants of an adsorbate by finite differences in the DFT code (68 atoms): 559 s on 16 vCPUs (Intel Xeon)."]}